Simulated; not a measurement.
{"formula": "LiSr2ReO6", "space_group": "I4/m", "property": "band gap", "method": {"name": "HSE06, without phonons or spin–orbit coupling, but for the values that name the coupling", "program": "dft", "known_error": "In our tests on 25 oxides of early transition metals to which it gave 2 to 4 eV, HSE06 missed the measured gap, mostly an edge of absorption, by 0.4 eV on average, and was usually too wide."}, "notes": ["HSE06's band edges were sought on its k-mesh, at points where the ground state's bands lie at or near their edges, and where its own levels pointed to a narrower gap. So a place that symmetry doesn't fix is usually taken from those bands, and is only rough.", "The change that spin–orbit coupling makes to the gap is from HSE06 made self-consistent with it.", "Coordinates of k are in the reciprocal axes of the conventional cell."], "structure": {"cell": {"a": 5.527, "c": 7.969}, "sites": [["Li", "2a", 0, 0, 0], ["Sr", "4d", 0, 0.5, 0.25], ["Re", "2b", 0, 0, 0.5], ["O", "4e", 0, 0, 0.2643], ["O", "8h", 0.2245, 0.3033, 0]], "relaxed_in": "r²SCAN", "starting_structure": "a calculated one from the Materials Project"}, "values": {"band_gap_eV": 3.29, "gap_type": "indirect, but nearly direct", "valence_top_at": "near k = (0.2, 0.2, 0)", "conduction_bottom_at": "zone-boundary point k = (0.5, 0.5, 0)", "least_direct_gap_eV": 3.3, "least_direct_gap_at": "zone-boundary point k = (0.5, 0.5, 0)", "band_gap_with_spin_orbit_eV": 3.27, "least_direct_gap_with_spin_orbit_eV": 3.28}, "ground_state": {"method": "r²SCAN", "program": "dft", "energy_above_hull_meV_per_atom": 0, "band_gap_eV": 2.34, "band_gap_with_spin_orbit_eV": 2.31, "magnetic_order": "none"}, "run_times": {"this_property": ["HSE06 single point with band energies, 2 runs (10 atoms): 10 s (3×3×3 k-mesh, bands at 2 k-points) and 18 s (4×4×4 k-mesh, bands at 3 k-points) on 16 vCPUs (AMD EPYC).", "HSE06+SOC single point with band energies (10 atoms, 3×3×3 k-mesh, bands at 2 k-points): 48 s on 16 vCPUs (AMD EPYC).", "Together these used 20 vCPU-minutes."]}}